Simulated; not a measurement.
{"formula": "Ca2VPt3Si4", "space_group": "P-4m2", "property": "magnetic ordering temperature, exchange couplings and magnons", "method": {"name": "r²SCAN linear response, with a classical Monte Carlo", "program": "The DFT code and UppASD 6.0.2"}, "notes": ["The spins are turned slightly, with all the electrons free to relax, and the energy is mapped on E = −Σ J e·e over pairs of unit vectors, so a positive J favours parallel spins.", "The Curie–Weiss temperature is much rougher than an ordering temperature, and can have the wrong sign where couplings compete.", "A coupling's neighbours are the number of such pairs that an atom of its first site has, on average.", "The values leave out spin–orbit coupling.", "The remaining notes are on the crystal's structure and ground state.", "A non-collinear magnetic order, of which none was calculated, may be lower.", "r²SCAN can give a metal moments that are too large, or that the real one lacks, and can choose the wrong order."], "caution": "Some of these results are doubtful; see the notes after them.", "values": {"neel_temperature_K": 170, "mean_field_temperature_K": 339, "curie_weiss_temperature_K": -162, "model_keeps_the_order": true, "magnon_bandwidth_meV": 129, "mean_spins_with_what_they_induce_μB": {"V": 2.2}, "chief_couplings": [{"pair": "V–V", "distance_Å": 4.15, "neighbours": 4, "spins": "opposed", "J_meV": -19.7}, {"pair": "V–V", "distance_Å": 5.86, "neighbours": 4, "spins": "parallel", "J_meV": 6.8}, {"pair": "V–V", "distance_Å": 8.29, "neighbours": 4, "spins": "parallel", "J_meV": -3.4}, {"pair": "V–V", "distance_Å": 9.27, "neighbours": 8, "spins": "opposed", "J_meV": 1.6}, {"pair": "V–V", "distance_Å": 12.44, "neighbours": 4, "spins": "opposed", "J_meV": -1.1}, {"pair": "V–V", "distance_Å": 13.14, "neighbours": 8, "spins": "parallel", "J_meV": 0.9}]}, "structure": {"cell": {"a": 4.147, "c": 10.186}, "sites": [["Ca", "2g", 0, 0.5, 0.2529], ["V", "1a", 0, 0, 0], ["Pt", "1b", 0.5, 0.5, 0], ["Pt", "2g", 0, 0.5, 0.6236], ["Si", "1c", 0.5, 0.5, 0.5], ["Si", "1d", 0, 0, 0.5], ["Si", "2g", 0, 0.5, 0.8647]], "relaxed_in": "r²SCAN", "starting_structure": "a calculated one from the Alexandria database"}, "ground_state": {"method": "r²SCAN", "program": "dft", "energy_above_hull_meV_per_atom": 43, "magnetic_order": "antiferromagnetic"}, "notes_on_the_results": {"notes": ["With all its spins parallel, the crystal lies 25 meV per spin above this order in r²SCAN, which is far less than in the model. So its spins don't follow the model, and none of these values can be relied on.", "In this calculation it is a metal.", "All of one atom's couplings add up to: V +87.7 meV. In such a sum each counts as positive where it favours this order. The model fades them out between 12 and 24 Å, and each sum is of the faded ones, though the chief couplings are given whole. In the model, parallel spins lie 65 meV per spin above this order, with the structure held.", "In the model this order is stable against every small turn, so no spiral, canting or other order lies lower. But the DFT code, with all the couplings that its k-mesh gives and none faded out, warned that the order is unstable. So it is doubtful that the order holds, though the model keeps it.", "In one direction its order has next to no stiffness, since its layers or chains are hardly coupled or since couplings cancel, and a lone layer or chain of such spins never quite orders. So the Monte Carlo's figure is only an estimate: the temperature at which the order spreads across the finite sample that was simulated, or across one of its layers. Whether and where the real crystal orders would depend on its anisotropy and on quantum fluctuations, which are left out. Couplings that oppose this order cancel 31% of those that favour it. The Monte Carlo's figure is sensitive to errors in that share.", "The magnons are from linear spin-wave theory without anisotropy, and long waves travel at 32 km/s in the fastest direction. The long waves' speed in the slowest direction couldn't be settled. But the long waves depend too much on distant couplings for that to be given as a value. The higher magnons would be broadened by the electrons' spin flips.", "The response is on a k-mesh of 405 points, with a smearing of 0.1 eV.", "A metal's distant couplings converge slowly. In our test on 142 metals of up to 16 atoms, by the force theorem, a k-mesh 1.5 times as fine, with the couplings faded out by 36 Å, changed the mean-field temperature by a median 1%. It changed those stiffnesses and magnon speeds that we would give as values by a median 3%, and one in ten by over 14%, and it reversed the order's stability against small turns in 9 of the metals."]}, "run_times": {"this_property": ["r²SCAN single point (20 atoms, 75 k-points, spin-polarised, light settings): 30 s on 4 vCPUs (Intel Xeon).", "r²SCAN single point with exchange couplings (20 atoms, 405 k-points, spin-polarised): 16 min on 16 vCPUs (Intel Xeon).", "UppASD, classical Heisenberg Monte Carlo temperature scan with the model's ground state and spin waves (2 spins and 336 couplings per cell, supercells of some thousands of spins): 3.6 min on 2 vCPUs (Intel Xeon).", "Together these used 4.4 vCPU-hours."]}}